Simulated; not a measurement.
{"formula": "Ti10Sb7", "space_group": "P-31m", "property": "optical response and colour of a metal", "method": {"name": "r²SCAN", "program": "dft", "known_error": "In our tests on 21 metals, its reflectance near 633 nm missed the measured one by 4 percentage points in the median, but by 19 to 28 in copper, TiN and AuAl₂, and in an earlier test by 38 in VN."}, "notes": ["The spectrum is that of independent particles, without local fields or spin–orbit coupling. The free electrons' damping isn't calculated, but taken as 0.1 eV. The transitions between bands are smeared by 0.1 eV, and their lifetimes, which would smooth peaks and dips, are left out.", "A reflectance is a flat surface's at normal incidence, and the colour is that of its mirror reflection in daylight. They and ε are means over polarisations. The film is free-standing and has that mean ε, and the sunlight is AM1.5G. The sphere is far smaller than the wavelength, and a value for a range is a mean over photon energy. The dip is the lowest clear local minimum from 390 to 750 nm, and its place is only rough.", "The lowest plasmon is taken as the first energy at which ε₁ rises through zero with an ε₂ under 2, or under 5 if that zero is sharp. The strongest peak of energy loss can lie far higher. Over 8 eV ε₁ often grazes zero, so the plasmon can be many eV wide, and another zero could have counted. Its energy hasn't been tested against measurement."], "structure": {"cell": {"a": 8.179, "c": 5.547}, "sites": [["Ti", "2c", "1/3", "2/3", 0], ["Ti", "2d", "1/3", "2/3", 0.5], ["Ti", "6k", 0.2684, 0, 0.273], ["Sb", "1a", 0, 0, 0], ["Sb", "6k", 0.3874, 0, 0.752]], "relaxed_in": "r²SCAN", "starting_structure": "a guess, made by putting other elements into another crystal's structure, and relaxing or resizing it with learned potentials"}, "values": {"unscreened_plasma_energy_of_free_electrons_eV": 1.92, "least_unscreened_plasma_energy_over_polarisations_eV": 1.82, "polarisation_of_plasmon_and_onset": "along c", "lowest_plasmon_eV": 17.79, "interband_onset_eV": null, "reflectance_percent": {"450 nm": 41, "550 nm": 45, "633 nm": 50, "650 nm": 51}, "permittivity_at_633_nm": {"ε1": -0.1, "ε2": 16}, "dip_in_reflectance": {"wavelength_nm": 400, "reflectance_percent": 39}, "interband_ε2": {"0.5 eV": 69, "0.75 eV": 53, "1 eV": 41, "1.25 eV": 31, "1.5 eV": 22, "2 eV": 15, "3 eV": 11, "5 eV": 11}, "plasmonic_quality_−ε1/ε2_at_633_nm": 0.01, "colour_CIELAB": {"L*": 73, "a*": 1, "b*": 6, "C*": 6}, "sunlight_absorbed_by_an_opaque_piece_percent": 46, "daylight_through_a_10_nm_film_percent": 32, "width_of_hyperbolic_range_eV": 0.0, "absorption_of_a_small_sphere_in_water_um2_per_um3": {"400 to 700 nm": 17, "700 to 1350 nm": 5.7}, "mean_interband_ε2_from_800_to_2500_nm": 41}, "ground_state": {"method": "r²SCAN", "program": "dft", "energy_above_hull_meV_per_atom": 0, "magnetic_order": "none"}, "notes_on_the_results": {"notes": ["The free electrons' plasma energy is 1.92 eV (1.8 across c and 2.1 along c). The plasmon is given for light polarised along c, where the crystal conducts best. That polarisation's ε₁ first rises through zero at 0.25 eV, but with an ε₂ of 154 that is too damped to count as a plasmon. The lowest zero that is sharp, or has little loss, is the plasmon at 17.79 eV.", "Up to 8 eV, the mean ε₂ of the transitions between bands has a local peak of 14 at 4.6 eV. For light polarised along c, the ε₂ of the transitions between bands is already over 1 at 0.3 eV, the lowest energy that is looked at, so no onset is given. A clear window, in which it stays under 1 just above the plasmon, is looked for only where the plasmon lies under 5 eV.", "At 633 nm, by axis, ε is −0.25 + 15i across c and 0.18 + 17i along c.", "The absorption of a small sphere of it in water has no strong, clear peak between 0.5 and 5 eV, but rises to 44 μm² per μm³ by 5 eV. The sphere's plasmon needs ε₁ near −3.5 and a small ε₂.", "From 4.64 eV to 5.21 eV, ε₁ is negative for one polarisation and positive for another, and that is the widest of several such stretches. But to count as hyperbolic it has to be larger in size than ε₂ in both, and no such range is 0.05 eV wide. Within that stretch it comes nearest at 4.74 eV, where ε is 1.2 + 14i across c and −1.0 + 13i along c."]}, "run_times": {"this_property": ["r²SCAN single point with independent-particle optics (17 atoms, 216 k-points, 257 bands, k·p interpolation between the k-points): 3.3 min on 4 vCPUs (AMD EPYC)."]}}